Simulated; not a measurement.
{"formula": "ZnFe2(AsO4)2(OH)2", "space_group": "P2_1/c", "property": "surface energy and band edges", "of": {"face": "(0 1 1)", "termination": "0.5 H (out of OH), with half a plane of O at 0.29 Å, half a plane of Zn at 0.43 Å, half a plane of O at 0.57 Å, OH0.5 (out of OH) at 0.84 Å, FeO at 1.11 Å, H at 1.30 Å, O at 1.40 Å, O at 1.49 Å, As at 1.71 Å, O at 1.81 Å, O at 2.26 Å, O at 2.34 Å, Fe at 2.54 Å and O at 2.75 Å beneath it as cut"}, "method": {"name": "r²SCAN+U (U = 2.5 eV on Fe) on a slab, with HSE06 for the band edges that are marked so", "program": "dft", "known_error": "Magnets with a gap are untested, and on ten faces of other crystals ionisation energies were on average 0.8 eV too low in r²SCAN and 0.4 eV off in HSE06, and up to 1.7 and 1.1 too low. No slab in those tests had a U."}, "notes": ["The slab was started in the crystal's magnetic order, and no other was tried at the face.", "The band edges are the crystal's own, and leave out the face's states in the gap.", "The moments are sizes, for each element's outermost atoms, however deep those lie. Each is within a sphere whose radius is about 0.4 of its atom's shortest bond, so a change in that bond at the face changes the value by that alone.", "The cut isn't flat, but goes round some atoms.", "The cut breaks 7.1 Zn–O (2.02 to 2.16 Å) and 5.6 Fe–O (2.02 to 2.13 Å) bonds per nm², besides 4.2 H···O (1.96 Å) hydrogen bonds, for the two new faces together.", "With a U, the d or f electrons at a face may have several states, and no other was sought.", "The slab is bare and stoichiometric. A learned potential (PET-OMat) chose its cut and starting positions, from which r²SCAN+U relaxed it, with its middle held. A reconstruction may have been missed.", "The remaining notes are on the crystal's structure and ground state.", "In our tests on oxides, the gap in r²SCAN with a U missed measured ones by 0.5 eV on average, and was about as often too wide as too narrow.", "r²SCAN+U can choose the wrong magnetic order, or give one to a crystal that really has none."], "caution": "Some of these results are doubtful; see the notes after them.", "values": {"surface_energy_J_per_m2": 0.67, "ionisation_energy_eV": 7.19, "electron_affinity_eV": 4.22, "ionisation_energy_hse06_eV": 8.03, "electron_affinity_hse06_eV": 3.88, "gap_at_face_eV": 2.33, "filled_surface_states_above_valence_top_eV": 0.27, "empty_surface_states_below_conduction_bottom_eV": 0.36, "tensile_surface_stress_averaged_over_directions_N_per_m": 0.2, "outer_atoms_move_out_from_slab_middle_A": {"H": 0.07}, "moment_within_spheres_of_topmost_atoms_μB": {"Fe": 3.8}, "their_moment_within_spheres_in_the_crystal_μB": {"Fe": 3.96}}, "structure": {"cell": {"a": 6.67, "b": 7.648, "c": 9.798, "beta": 131.22}, "sites": [["Zn", "2a", 0, 0, 0], ["Fe", "4e", 0.4664, 0.1351, 0.738], ["H", "4e", 0.3834, 0.1227, 0.0417], ["As", "4e", 0.1064, 0.6244, 0.8652], ["O", "4e", 0.2062, 0.6158, 0.7453], ["O", "4e", 0.2123, 0.0561, 0.4925], ["O", "4e", 0.2293, 0.1346, 0.7893], ["O", "4e", 0.2236, 0.6911, 0.4917], ["O", "4e", 0.3868, 0.1167, 0.1431]], "relaxed_in": "r²SCAN+U (U = 2.5 eV on Fe)", "starting_structure": "a measured one from the Crystallography Open Database", "slab": {"atoms": 204, "thickness_A": 15.9, "surface_cell": {"a": 12.43, "b": 12.66, "gamma": 115.8}}}, "ground_state": {"method": "r²SCAN+U", "program": "dft", "energy_above_hull_meV_per_atom": 0, "magnetic_order": "antiferromagnetic"}, "notes_on_the_results": {"notes": ["Relaxing forms new H–O bonds of 0.97 Å.", "It moves H atoms by up to 1.7 Å, so the values are of a face that has rearranged, and may no longer end as it was cut.", "Another cut of this face gives 0.72 J/m²."]}, "run_times": {"this_property": ["The learned potential PET-OMat, first guess at the structure, which DFT may not use (68 atoms): 12 s on 4 vCPUs (Intel Xeon).", "The learned potential PET-OMat, screening and relaxations of candidate slabs, 6 runs: from 11 s (at most 96 atoms) to 17 min (at most 200 atoms, 6 faces) on 16 vCPUs, summing to 35 min.", "r²SCAN+U relaxation in a fixed cell, 10 runs (spin-polarised, cell with vacuum): from 3.5 min (136 atoms, 6 k-points, 6 steps) to 19 min (204 atoms, 4 k-points, 14 steps) on 16 vCPUs (Intel Xeon), summing to 1.7 h.", "r²SCAN+U single point, 18 runs (spin-polarised): from 34 s (136 atoms, 1 k-point, cell with vacuum) to 6.4 min (204 atoms, 4 k-points, cell with vacuum) on 16 vCPUs (Intel Xeon), summing to 54 min.", "r²SCAN+U single point with band energies, 6 runs (spin-polarised): from 18 s (68 atoms, 12 k-points, bands at 1 k-point) to 24 min (204 atoms, 6 k-points, bands at 14 k-points, cell with vacuum) on 16 vCPUs (Intel Xeon), summing to 1.8 h.", "HSE06 single point with band energies (68 atoms, 8 k-points, bands at 1 k-point, spin-polarised): 77 s on 32 vCPUs (Intel Xeon).", "HSE06 single point, 5 runs (136 atoms, spin-polarised, cell with vacuum): from 3.9 min (1 k-point) to 31 min (4 k-points) on 16 vCPUs (Intel Xeon), summing to 61 min.", "Together these used 98 vCPU-hours.", "These runs were for 5 cuts of its faces together."]}}